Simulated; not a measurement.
{"material": "amorphous Zn₇₅Si₂₅ oxide", "nominal_atomic_percent": {"O": 55.56, "Si": 11.11, "Zn": 33.33}, "how_its_cells_were_made": "The learned potential PET-MAD-S 1.6 cooled 6 melts of about 99 atoms (starting temperature 3300 to 3900 K) at 72 to 260 K/ps, with its pressure corrected to DFT's, to 45% of their starting temperature, and then to 300 K in a few ps. VASP, in r²SCAN+rVV10 without spin, then relaxed each glass's atoms and volume at 0 K. Springs kept the hot anions from pairing. So fast a quench leaves more disorder than a real glass has, and the composition may really crystallise or unmix.", "cell": "Number 2 of 6. One cell's values scatter about the glass's.", "atoms_in_the_cell": {"O": 55, "Si": 11, "Zn": 33}, "structure": {"method": "A learned potential's quench, last relaxed in r²SCAN+rVV10 by our DFT code.", "cubic_cell_side_angstrom": 10.676, "positions_angstrom": {"O": [[4.2, 9.13, 3.11], [1.23, 4.27, 10.57], [1.76, 4.41, 7.79], [9.06, 10.05, 8.75], [2.58, 0.94, 0.47], [9.59, 7.47, 5.24], [4.15, 6.12, 3.82], [6.7, 0.27, 7.2], [6.28, 4.73, 1.94], [4.89, 5.66, 6.48], [5.44, 7.13, 0.98], [8.37, 3.65, 3.25], [5.53, 3.18, 4.58], [10.48, 5.49, 2.58], [2.8, 9.61, 5.37], [4.87, 8.04, 5.45], [0.63, 7.73, 7.53], [3.81, 10.54, 9.03], [0.7, 2.85, 2.71], [7.74, 10.5, 0.6], [9.65, 9.89, 3.24], [7.19, 2.3, 1.42], [9.57, 2.35, 7.99], [4.77, 2.71, 7.75], [2.07, 2.22, 4.93], [1.19, 10.17, 9.38], [0.26, 10.17, 5.96], [0.77, 6.85, 10.53], [8.78, 7.22, 9.55], [5.85, 8.27, 8.74], [6.35, 5.19, 9.21], [0.01, 9.25, 1.04], [1.82, 4.59, 4.29], [1.48, 10.63, 2.84], [4.34, 3.69, 10.35], [7.58, 3.47, 6.6], [9.36, 4.9, 8.11], [8.43, 7.54, 1.91], [5.19, 0.75, 1.03], [8.62, 4.42, 0.68], [5.29, 10.58, 5.03], [10.35, 1.86, 0.18], [0.95, 8.04, 3.38], [3.07, 6.12, 9.54], [7.6, 9.2, 5.36], [6.73, 1.57, 9.61], [10.12, 3.77, 5.8], [7.28, 6.74, 4.25], [2.68, 5.9, 1.48], [2.56, 6.78, 5.89], [2.04, 1.89, 8.73], [7.73, 7.13, 6.99], [3.38, 3.07, 2.64], [3.23, 8.72, 0.6], [7.81, 0.93, 4.89]], "Si": [[4.25, 9.35, 4.72], [0.42, 9.4, 2.64], [7.61, 3.8, 1.82], [9.11, 3.66, 7.09], [7.96, 7.57, 5.45], [4.1, 6.59, 5.39], [6.69, 1.07, 0.51], [2.45, 0.55, 9.52], [6.77, 10.59, 5.63], [2.07, 3.15, 3.58], [1.96, 5.73, 0.01]], "Zn": [[6.69, 6.69, 2.4], [2.05, 6.34, 7.78], [1.52, 8.61, 10.47], [1.16, 8.22, 5.59], [5.96, 3.33, 9.19], [5.02, 5.49, 0.05], [10.1, 4.14, 3.94], [0.41, 2.89, 9.23], [9.49, 6.89, 3.42], [3.68, 10.3, 1.65], [8.17, 1.07, 8.24], [9.72, 7.26, 0.52], [3.88, 7.42, 2.12], [0.93, 1.32, 1.5], [10.48, 3.97, 1.18], [9.38, 10.49, 5.03], [3.2, 3.54, 8.7], [5.46, 3.79, 6.34], [3.95, 2.36, 0.95], [9.64, 6.8, 7.74], [6.0, 6.57, 7.82], [9.75, 0.09, 10.43], [8.27, 9.42, 2.0], [0.1, 9.63, 7.82], [1.43, 3.74, 6.11], [1.62, 6.12, 3.1], [4.66, 8.43, 10.1], [5.07, 0.83, 8.06], [7.37, 2.81, 4.68], [1.7, 0.4, 4.96], [4.82, 4.34, 3.31], [8.19, 5.35, 9.68], [7.67, 8.69, 8.9]]}}, "density": {"method": "The volume that VASP's r²SCAN+rVV10 gave after the learned potential's quench.", "known_error": "It was 4% from the measured density (root mean square) in 45 oxide glasses and dense films.", "g_per_cm3": 4.57}, "thermal_conductivity": {"method": "Calculated by the harmonic theory of Allen and Feldman, in r²SCAN+rVV10 without spin, by our plane-wave PAW DFT code. That relaxed the cell's atoms again at its volume, to 0.003 eV/Å, and found its force constants by perturbation theory, at 500 eV and Γ. They were interpolated to 4×4×4 wavevectors, with the long-ranged forces of the Born charges. A mode's diffusivity sums its couplings to the others by the heat flux, and we gave that sum's delta function a Gaussian's standard deviation of 1.1 meV, which is four spacings of the lower half of the modes. The modes have Bose–Einstein statistics, and the structure is frozen at every temperature. Anharmonicity, the long free paths of sound waves, any electrons' heat and a film's interfaces are left out.", "known_error": "It usually reads low, and it failed its check on films. For about 55 bulk oxide glasses at room temperature, it gave a median 0.8 of the measured value, and 0.65 to 1.1 for eight in ten. About a quarter of those were measured as diffusivities, which we multiplied by our own heat capacities. For 19 oxide and nitride films the median was 0.8 too, but that range was 0.5 to 1.6, and it predicted the changes between one laboratory's films no better than assuming none. In–Zn and In–Ga–Zn oxides read 0.45 to 0.75, and no oxide of Hf or Zr could be checked. Other temperatures are nearly unchecked, and the cold values can be much lower still, as Si₃N₄'s was at 100 K.", "at_300_k_w_per_m_k": 0.661, "along_x_y_and_z_at_300_k_w_per_m_k": [0.676, 0.631, 0.675], "by_temperature_w_per_m_k": {"100 K": 0.417, "150 K": 0.519, "200 K": 0.584, "250 K": 0.629, "300 K": 0.661, "400 K": 0.702, "500 K": 0.727, "600 K": 0.742}}, "dielectric_response": {"method": "Perturbation theory in r²SCAN+rVV10 by our DFT code, on a shifted 2×2×2 mesh, with the ions' part from the harmonic modes at Γ. One soft mode can dominate that part in a cell.", "known_error": "These weren't themselves checked against measurements. In 356 oxide cells both constants were a median 2% above those of a method in VASP, whose static constant erred by about 25% against measured oxides. That one was 1.6 to 1.8 times too high for five of nine films with much La or Zr, and only 0.4 to 0.6 of the four highest measured constants, those of Nb₂O₅, SrTa₂O₆, LaLuO₃ and a bismuth borate.", "electronic_dielectric_constant": 3.32, "static_dielectric_constant": 12.7, "mean_born_charges_e": {"O": -1.88, "Si": 3.17, "Zn": 2.07}}, "notes_on_the_results": {"remarks": ["1 of the 6 melts showed Bragg peaks at first, and ended amorphous only when cooled again, faster."]}, "run_times": ["r²SCAN+rVV10 relaxation, perturbation theory with a field and Allen–Feldman sums in our DFT code (99 atoms): 535 s on 16 vCPUs (AMD EPYC)."]}